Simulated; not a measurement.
{"formula": "Bi2I4O13", "space_group": "P2_12_12_1", "property": "the band gap in LAK, TASK, mTASK or HLE17, semilocal stand-ins for a hybrid", "method": {"name": "a meta-GGA made for gaps, starting from the crystal as relaxed in r²SCAN", "program": "VASP 6.6.1", "settings": {"functional": "LAK"}, "run_in": "LAK", "in_general": "Each meta-GGA is self-consistent on the ground state's structure and magnetic order, without spin–orbit coupling. Against measured gaps, our mean signed errors for s–p semiconductors and for insulators over 4.5 eV were: TASK +0.1 and −0.5 eV, mTASK +0.4 and +0.5, LAK −0.2 and −2.4, HLE17 −0.3 and −1.7, and r²SCAN −0.6 and −2.5. All were low for oxides with empty d shells, and TASK averaged −0.7 in oxides and fluorides. VASP gives the levels, and our own scripts find the band edges. Any check in GPAW calls Libxc through a wrapper of our own for LAK and HLE17, and makes some of its PAW files afresh."}, "values": {"band_gap_in_LAK_in_eV": 3.78, "excess_of_the_least_direct_gap_over_the_band_gap_in_LAK_in_eV": 0}, "structure": {"cell": {"a": 5.763, "b": 12.386, "c": 16.952}, "sites": [["Bi", "4a", 0.2115, 0.1535, 0.174], ["Bi", "4a", 0.2317, 0.5127, 0.2031], ["I", "4a", 0.0607, 0.1409, 0.9694], ["I", "4a", 0.1172, 0.5485, 0.9272], ["I", "4a", 0.1839, 0.8286, 0.2368], ["I", "4a", 0.2377, 0.8334, 0.9099], ["O", "4a", 0.0257, 0.0695, 0.3968], ["O", "4a", 0.0384, 0.5076, 0.5588], ["O", "4a", 0.0408, 0.6324, 0.4263], ["O", "4a", 0.0619, 0.1673, 0.5574], ["O", "4a", 0.0787, 0.5358, 0.8203], ["O", "4a", 0.094, 0.9446, 0.5509], ["O", "4a", 0.087, 0.3307, 0.2028], ["O", "4a", 0.0902, 0.8465, 0.8145], ["O", "4a", 0.1012, 0.2897, 0.39], ["O", "4a", 0.0908, 0.9829, 0.2239], ["O", "4a", 0.1068, 0.1528, 0.8147], ["O", "4a", 0.1322, 0.6671, 0.2633], ["O", "4a", 0.1923, 0.717, 0.5606]], "relaxed_in": "r²SCAN", "starting_structure": "a measured one from the Crystallography Open Database"}, "notes_on_the_results": {"notes": ["Band gap in LAK, by VASP, on the structure that r²SCAN gave: 3.78 eV, direct, at Γ.", "Band gap in r²SCAN itself, by our DFT code in the ground state: 3.62 eV, direct, at Γ."]}, "run_times": {"this_calculation": ["VASP, LAK ground state and band-edge search (76 atoms, 8 k-points): 2.2 h on 16 vCPUs (AMD EPYC)."]}}